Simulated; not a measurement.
{"formula": "Ca4Al3Sn", "space_group": "Pmm2", "property": "relaxed structure and formation energy", "method": {"name": "r²SCAN", "program": "dft", "known_error": "On alloys and other crystals with few anions or none in our tests, it missed measured formation enthalpies by 0.05 eV per atom and volumes by 1.5% on average. Its competing phases and elements may have used any of our builds. Put on one zero, their energies agreed within 0.13 meV per atom in nine of ten, but about one magnetic run in fifty ended in another state."}, "notes": ["A learned potential took the relaxation's first steps, and DFT finished it. No distortion of lower symmetry was looked for, except any that an order of spins or orbitals brings, so the crystal may be unstable against one.", "The values with spin–orbit coupling rest on a further run, with no atom moved. All the others leave it out.", "The hull is built from a list of measured and predicted phases of these elements, in the same method. Most of those were relaxed by a learned potential and then loosely by DFT, which in a few left the potential's cell as it was.", "The states at the Fermi level are averaged over about 0.1 eV.", "A label such as Ca1 counts that element's sites, in the structure's order.", "The formation energy is relative to fcc Ca, fcc Al and grey Sn.", "Our list of phases has no other structure of this formula, so none was compared.", "r²SCAN puts grey tin, the reference for Sn, about 0.1 eV per atom too far below white tin, the metal (against the real difference in Mehl et al., arXiv:2010.07168). So a metal's formation energy can be about 0.1 eV too high for each Sn atom, as our fit to measured intermetallics also finds, with a wide scatter. That changes its energy above the hull only where elemental Sn is a competing phase."], "structure": {"cell": {"a": 4.411, "b": 4.605, "c": 11.445}, "sites": [["Ca", "1a", 0, 0, 0], ["Ca", "1b", 0, 0.5, 0.5021], ["Ca", "1c", 0.5, 0, 0.2856], ["Ca", "1d", 0.5, 0.5, 0.7814], ["Al", "1a", 0, 0, 0.7046], ["Al", "1b", 0, 0.5, 0.2145], ["Al", "1c", 0.5, 0, 0.5802], ["Sn", "1d", 0.5, 0.5, 0.0691]], "relaxed_in": "r²SCAN", "before_relaxation": {"source": "a guess, made by putting other elements into a known structure and scaling its cell", "space_group": "Pmm2", "cell": {"a": 4.312, "b": 4.625, "c": 11.594}, "sites": [["Ca", "1a", 0, 0, 0], ["Ca", "1b", 0, 0.5, 0.4968], ["Ca", "1c", 0.5, 0, 0.2785], ["Ca", "1d", 0.5, 0.5, 0.7848], ["Al", "1a", 0, 0, 0.7106], ["Al", "1b", 0, 0.5, 0.2085], ["Al", "1c", 0.5, 0, 0.569], ["Sn", "1d", 0.5, 0.5, 0.068]]}}, "values": {"formation_energy_eV_per_atom": -0.4, "energy_above_hull_meV_per_atom": 97, "cohesive_energy_eV_per_atom": 3.2, "band_gap_eV": 0.0, "states_at_fermi_level_per_eV_per_atom": 0.52, "unenhanced_sommerfeld_coefficient_mJ_per_K2_per_mol_of_atoms": 1.23, "density_g_per_cm3": 2.57, "volume_Å3_per_atom": 29.06, "magnetic_order": "none", "formation_energy_with_spin_orbit_eV_per_atom": -0.4, "band_gap_with_spin_orbit_eV": 0.0, "states_at_fermi_level_with_spin_orbit_per_eV_per_atom": 0.52, "dimensions_of_bonding": 3, "is_polar": true, "nearest_neighbours_Å": {"Al–Al": 2.63, "Al–Sn": 2.76, "Ca–Al": 3.26, "Ca–Sn": 3.28}, "neighbours": {"Ca1": "4 Sn at 3.28 Å, 3 Al (2 at 3.37 and 1 at 3.38 Å) and 6 Ca (2 at 3.94 and 4 at 4.05 Å)", "Ca2": "7 Al (2 at 3.27, 1 at 3.29 and 4 at 3.31 Å) and 6 Ca (2 at 3.88 and 4 at 4.04 Å)", "Ca3": "5 Al (4 at 3.29 and 1 at 3.37 Å), 2 Sn at 3.38 Å and 6 Ca (2 at 3.94 and 4 at 4.04 Å)", "Ca4": "6 Al (2 at 3.26 and 4 at 3.31 Å), 1 Sn at 3.29 Å and 6 Ca (2 at 3.88 and 4 at 4.05 Å)", "Al1 and Al3": "2 Al at 2.63 Å (114° apart) and 7 Ca at 3.26 to 3.38 Å", "Al2": "2 Sn at 2.76 Å (106° apart) and 7 Ca (5 at 3.29 and 2 at 3.37 Å)", "Sn": "2 Al at 2.76 Å (106° apart) and 7 Ca (4 at 3.28, 1 at 3.29 and 2 at 3.38 Å)"}, "lowest_mixture_of_other_formulas": [{"formula": "Ca4Al5", "space_group": "P6_3/mmc", "share_of_atoms": 0.375, "formation_energy_eV_per_atom": -0.315, "structure_is_by_analogy": true}, {"formula": "Ca2Sn", "space_group": "Pnma", "share_of_atoms": 0.375, "formation_energy_eV_per_atom": -0.766, "structure_is_from": "the Materials Project"}, {"formula": "CaAl2", "space_group": "Fd-3m", "share_of_atoms": 0.25, "formation_energy_eV_per_atom": -0.363, "structure_is_from": "the Materials Project"}], "energy_above_that_mixture_meV_per_atom": 97}, "notes_on_the_results": {"notes": ["No lower state came from starting with parallel or opposed spins."]}, "run_times": {"relaxation_and_ground_state": ["The learned potential PET-MAD, first guess at the structure, which DFT may not use (8 atoms): 15 s on 4 vCPUs (AMD EPYC).", "r²SCAN single point, 8 runs (8 atoms): from 11 s (128 k-points, light settings) to 33 s (128 k-points, spin-polarised, light settings) on 4 vCPUs (AMD EPYC), summing to 3.1 min.", "r²SCAN single point, 2 runs (16 atoms, 64 k-points, spin-polarised, light settings): 14 to 16 s each on 16 vCPUs (AMD EPYC).", "r²SCAN relaxation, 2 runs (8 atoms): 16 s (196 k-points, 8 steps) and 18 s (384 k-points, 5 steps) on 16 vCPUs (AMD EPYC).", "r²SCAN single point with band energies (8 atoms, 196 k-points, bands at 186 k-points): 6 s on 16 vCPUs (AMD EPYC).", "r²SCAN single point with density of states (8 atoms, 96 k-points, 768-point k-mesh for the density of states): 13 s on 16 vCPUs (AMD EPYC).", "r²SCAN+SOC single point with density of states (8 atoms, 96 k-points, 768-point k-mesh for the density of states): 27 s on 16 vCPUs (AMD EPYC).", "Together these used 43 vCPU-minutes."]}}